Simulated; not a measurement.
{"fragment": "SiH3OCH(CH3)2", "formula": "SiC3H10O", "face": "C49-TiSi₂(021)", "about": "Part of a network of reactions for the thermal atomic layer deposition of TiSi2 on itself. The slab was cut from the crystal at rev-vdW-DF2's lattice (a = 3.537, b = 13.585, c = 3.572 Å), and is 8.6 Å thick, with its lowest 56% of atoms held and Si outermost. In rev-vdW-DF2 it had the lowest surface energy, by only 0.1%, of 34 endings of 9 low-index faces that aren't polar, each in its smallest cell, at chemical potentials midway between those of the film's equilibria with its two neighbouring solids. In rev-vdW-DF2's tests of this slab with Cl, CO and an adatom, a finer k-mesh than the energies' moved an energy of adsorption by up to 0.010 eV (0.7%), a wider cell (where the site was the same) by 0.01 eV (0.8%), and more held layers by 0.04 eV (3.3%), where the percentages are of those energies' mean size. By rev-vdW-DF2's static energies this ending would take up more Si even at the film's Si-poor limit, so a lone fragment here binds to a face that would probably be partly covered. The solid TiSi2 of a cycle's reactions is the usual form, against which this one's static energy is -0.015 eV an atom in rev-vdW-DF2. The film is taken to be this form of the crystal, though it may grow in another, or be amorphous.", "method": "Plane-wave PAW DFT. rev-vdW-DF2 made the structures and vibrations, from starts that learned potentials proposed, and r²SCAN+rVV10, optB88-vdW and RPBE are single points on those structures. optB88-vdW is close kin to rev-vdW-DF2, so their agreement shows little, and RPBE has no dispersion, so it binds large fragments too weakly. A star marks what is adsorbed. Each fragment is alone in its cell on a clean face, where a film that grows is crowded and rough. Energies are electronic, with no zero-point energy unless they say so. The slab is Ti30Si60, with its lowest 50 atoms held, in a cell of 1.36 nm² by 27.5 Å, with a dipole correction. Its k-mesh is 2×2 shifted for structures and 3×3 for energies, which are extrapolated from a Gaussian smearing of 0.2 eV. Each energy had a search for lower electronic states. rev-vdW-DF2's also tested for a magnet, and the other methods have spin only where it found one. Free molecules and solids were relaxed in rev-vdW-DF2 too, in cells and meshes of their own, and each method has one cutoff for them and the slab. Atoms count as bonded within 1.22 times the sum of their covalent radii plus 0.1 Å, and hollows of different stacking aren't told apart. Wavenumbers are with the slab held still, so by the reduced mass the stretch of a bond to one of its atoms is too low, by up to about half where that atom is much the lighter.", "search": "The learned potential PET-MAD relaxed 112 starts, which were made by bringing the free molecule down onto the face, so a form that lies behind a barrier isn't among them. It then tried 96 changes to the lowest. Another learned potential relaxed 144 more starts. DFT relaxed 5 of the proposed structures.", "known_errors": ["Against 9 binding energies of H, O and small molecules on Ru, Rh and Ir, derived from measurements, the mean absolute error was 0.33 eV (29% of the mean size) in rev-vdW-DF2, 0.49 (43%) in r²SCAN+rVV10, 0.33 (29%) in optB88-vdW and 0.29 (25%) in RPBE. In rev-vdW-DF2, all of them were too strong. RPBE's error is mostly that of NH₃ and two alkanes, which it binds too weakly or not at all. In rev-vdW-DF2, 7 differences between them of over 0.2 eV (0.61 on average) were 25% off, and 100% had the right sign. So rev-vdW-DF2 missed our pass mark (0.2 eV and 25%, with differences under 50% off and 85% right in sign). Trends between faces are barely tested. No measured case had a halogen, a precursor or a large ligand, or was on Mo or a compound.", "A random 75 early fragments were searched again, about three times as hard and from another seed. In rev-vdW-DF2 that found a state over 0.1 eV lower (3% of a mean formation energy) in 6 of them, by at most 0.8 eV. The larger ones among them had had about 50 to 65 starts on PET-MAD, where later ones have 112."], "first_starts_that_became_something_else_on_PET-MAD": {"SiH2OCH(CH3)2* + H*": 2}, "adsorption_energy_eV": {"reaction": "SiH3OCH(CH3)2(g) → SiH3OCH(CH3)2*", "rev-vdW-DF2": -0.59, "r²SCAN+rVV10": -0.62, "optB88-vdW": -0.67, "RPBE": 0.27, "range": "0.94 eV, 175% of their mean size (0.08 eV without RPBE)", "signs": "differ, but only by RPBE's"}, "formation_energy_eV": {"reaction": "3 CH4(g) + H2O(g) + SiH4(g) → SiH3OCH(CH3)2* + 4 H2(g)", "rev-vdW-DF2": 0.85, "r²SCAN+rVV10": 1.05, "optB88-vdW": 0.7, "RPBE": 2.38, "range": "1.68 eV, 135% of their mean size (0.35 eV without RPBE)", "signs": "agree"}, "desorption": {"about": "Whole, by detailed balance with an ideal gas, assuming that every collision sticks with no barrier, on 15 sites a nm². It may react sooner. The adsorbate's atoms vibrate harmonically on a rigid slab, with imaginary modes and those under 50 cm⁻¹ raised to that, which understates the entropy of what is loosely bound.", "°C": [200, 300, 400], "rev-vdW-DF2_zero_point_change_on_adsorbing_eV": 0.03, "free_energy_of_adsorption_at_10_Pa_eV": {"rev-vdW-DF2": [0.72, 0.98, 1.24], "r²SCAN+rVV10": [0.7, 0.96, 1.21], "optB88-vdW": [0.64, 0.9, 1.16]}, "log10_rate_constant_per_s": {"rev-vdW-DF2": [11.6, 12.5, 13.1], "r²SCAN+rVV10": [11.3, 12.3, 12.9], "optB88-vdW": [10.8, 11.8, 12.5], "range": [0.8, 0.7, 0.6]}, "unbound_at_this_structure_or_too_weakly_bound_for_a_rate_in": ["RPBE"]}, "in_rev-vdW-DF2": {"bonded": "O to 1 Si", "bonds_to_the_slab_Å": {"O11–Si(s)": [2.08]}, "own_bonds_Å": {"C1–C5": 1.51, "C5–C7": 1.51, "C5–O11": 1.49, "O11–Si12": 1.71, "Si12–H13": 1.49, "Si12–H14": 1.48, "Si12–H15": 1.49}, "bader_charge_e": -0.07, "bader_charges_e": {"C1": 0.02, "C5": 0.39, "C7": 0.02, "O11": -1.39, "Si12": 2.77}, "work_function_eV": {"clean": 4.95, "with_it": 4.04}, "largest_move_of_a_slab_atom_Å": 0.05, "wavenumbers_cm-1": "37 42 50 75 84 122 134 174 206 232 260 358 390 475 584 676 709 826 878 902 907 914 918 937 1084 1136 1161 1316 1338 1355 1371 1428 1431 1442 1451 2169 2189 2211 2887 2939 2945 3008 3015 3017 3018", "poses_and_their_eV_above_it_on_the_structures_mesh": [["O to 1 Si", 0.0], ["H to 1 Ti", 0.02]], "structure_Å": "C1 0.00 0.00 3.64; H2 0.94 0.14 3.09; H3 -0.03 -1.04 3.99; H4 0.00 0.65 4.53; C5 -1.20 0.25 2.75; H6 -1.16 -0.44 1.89; C7 -2.55 0.13 3.42; H8 -3.35 0.34 2.69; H9 -2.68 -0.90 3.79; H10 -2.65 0.82 4.27; O11 -1.08 1.59 2.10; Si12 -0.71 3.02 2.95; H13 0.76 3.19 3.05; H14 -1.35 4.12 2.19; H15 -1.31 2.89 4.31; Si(s) -1.29 1.48 0.03"}, "run_times": ["a search for a fragment's poses with the learned potential PET-MAD (105 atoms): 1,813 s on 16 vCPUs (Intel Xeon).", "relaxations with a learned potential, and not DFT (105 atoms): 18 s on one shared H100.", "rev-vdW-DF2 relaxation of a slab, 6 runs (90 to 105 atoms): 52 to 488 s each on 16 vCPUs (AMD EPYC, Intel Xeon).", "rev-vdW-DF2 single point on a slab, with a search for lower electronic states, 3 runs (90 to 105 atoms): 22 to 345 s each on 16 vCPUs (AMD EPYC).", "r²SCAN+rVV10 single point on a slab, with a search for lower electronic states, 2 runs (90 to 105 atoms): 124 to 555 s each on 16 vCPUs (AMD EPYC, Intel Xeon).", "optB88-vdW single point on a slab, with a search for lower electronic states, 2 runs (90 to 105 atoms): 68 to 170 s each on 16 vCPUs (Intel Xeon).", "RPBE single point on a slab, with a search for lower electronic states, 2 runs (90 to 105 atoms): 38 to 47 s each on 16 vCPUs (AMD EPYC).", "rev-vdW-DF2 force constants of an adsorbate by finite differences in the DFT code, 3 runs (105 atoms): 416 to 1,201 s each on 16 vCPUs (AMD EPYC, Intel Xeon)."]}